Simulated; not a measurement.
{"formula": "Rb2CuCl5", "space_group": "I4mm", "property": "relaxed structure and formation energy", "method": {"name": "r²SCAN+rVV10", "program": "dft"}, "notes": ["A learned potential took the relaxation's first steps, and DFT finished it. No distortion of lower symmetry was looked for, except any that an order of spins or orbitals brings, so the crystal may be unstable against one.", "The hull is built from a list of measured and predicted phases of these elements, in the same method. Most of those were relaxed by a learned potential and then loosely by DFT, which in a few left the potential's cell as it was.", "In our tests the cohesive energies of 22 transition metals missed by 0.4 eV per atom on average, and a compound carries its elements' errors in proportion.", "A label such as Cl1 counts that element's sites, in the structure's order.", "The formation energy is relative to bcc Rb, fcc Cu and Cl₂ molecules.", "Our list of phases has no other structure of this formula, so none was compared."], "caution": "Some of these results are doubtful; see the notes after them.", "structure": {"cell": {"a": 6.986, "c": 9.195}, "sites": [["Rb", "4b", 0, 0.5, 0], ["Cu", "2a", 0, 0, 0.2236], ["Cl", "2a", 0, 0, 0.9499], ["Cl", "8c", 0.2226, 0.2226, 0.2537]], "relaxed_in": "r²SCAN+rVV10", "before_relaxation": {"source": "a calculated one from the Alexandria database", "space_group": "I4mm", "cell": {"a": 7.231, "c": 9.341}, "sites": [["Rb", "4b", 0, 0.5, 0], ["Cu", "2a", 0, 0, 0.2254], ["Cl", "2a", 0, 0, 0.9457], ["Cl", "8c", 0.2171, 0.2171, 0.255]]}}, "values": {"formation_energy_eV_per_atom": -1.486, "energy_above_hull_meV_per_atom": 33, "cohesive_energy_eV_per_atom": 3.03, "band_gap_eV": 0.44, "gap_is_direct": false, "least_direct_gap_eV": 0.56, "density_g_per_cm3": 3.05, "volume_Å3_per_atom": 28.05, "magnetic_order": "none", "dimensions_of_bonding": 3, "is_polar": true, "nearest_neighbours_Å": {"Cu–Cl": 2.22, "Rb–Cl": 3.36}, "neighbours": {"Rb": "10 Cl (4 at 3.36, 4 at 3.41 and 2 at 3.52 Å)", "Cu": "5 Cl (4 at 2.22 and 1 at 2.52 Å) [CuCl₅ square pyramid]", "Cl1": "1 Cu at 2.52 Å and 4 Rb at 3.52 Å", "Cl2": "1 Cu at 2.22 Å and 4 Rb (2 at 3.36 and 2 at 3.41 Å)"}, "lowest_mixture_of_other_formulas": [{"formula": "Rb2CuCl4", "space_group": "Cmce", "share_of_atoms": 0.438, "formation_energy_eV_per_atom": -1.693, "structure_is_from": "the Materials Project"}, {"formula": "RbCuCl3", "space_group": "I4/mcm", "share_of_atoms": 0.312, "formation_energy_eV_per_atom": -1.451, "structure_is_from": "the Materials Project"}, {"formula": "RbCl3", "space_group": "Pnma", "share_of_atoms": 0.25, "formation_energy_eV_per_atom": -1.3, "structure_is_by_analogy": true}], "energy_above_that_mixture_meV_per_atom": 33}, "notes_on_the_results": {"notes": ["With a gap as narrow as this crystal's, r²SCAN+rVV10 can put the wrong valley lowest, as it does in Ge.", "The relaxed crystal is itself among the listed phases, one from Alexandria.", "No moments survive from a start with parallel spins.", "The band gap is indirect, from Γ to the zone-boundary point k = (0.5, 0.5, 0.5). The least direct gap lies at Γ. Here k is in the reciprocal axes of the conventional cell.", "In r²SCAN+rVV10, a gap as narrow as this crystal's is often half the real one, or less."], "on_the_method": {"known_error": "On compounds with a large volume per atom in our tests, it missed measured formation enthalpies by 0.06 eV per atom and volumes by 1.7% on average. Its competing phases and elements may have used any of our builds. Put on one zero, their energies agreed within 0.13 meV per atom in nine of ten, but about one magnetic run in fifty ended in another state."}}, "run_times": {"relaxation_and_ground_state": ["The learned potential PET-MAD, first guess at the structure, which DFT may not use (8 atoms): 11 s on 4 vCPUs (AMD EPYC).", "r²SCAN+rVV10 single point, 3 runs (8 atoms): from 9 s (192 k-points) to 13 s (6×6×6 k-mesh) on 4 vCPUs, summing to 35 s.", "r²SCAN+rVV10 relaxation (8 atoms, 72 k-points, 5 steps): 23 s on 4 vCPUs (Intel Xeon).", "r²SCAN+rVV10 single point with band energies, 2 runs (8 atoms, 5×5×5 k-mesh): 10 s (bands at 6 k-points) and 19 s (bands at 60 k-points) on 4 vCPUs (Intel Xeon).", "Together these used 6.5 vCPU-minutes."]}}